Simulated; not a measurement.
{"material": "amorphous B₅₈Si₂₅H₉C₈ at 1.872 g/cm³", "nominal_atomic_percent": {"B": 58.0, "C": 8.0, "H": 9.0, "Si": 25.0}, "how_its_cells_were_made": "Learned potentials (NEPs) cooled 6 melts of about 106 atoms (starting temperature 2300 to 2800 K) at 4.9 to 6.2 K/ps, at the stated density. Of several coolings of each, the amorphous one of lowest energy was annealed by the learned potential PET-MAD. The amorphous ones were 6 from NEP89. VASP, in r²SCAN+rVV10 without spin, then relaxed each glass's atoms at 0 K. Springs hindered gas molecules from forming while it was hot. The density is an input. So fast a quench leaves far more dangling bonds than a real film has, and the composition may really crystallise or unmix.", "cell": "Number 5 of 6. One cell's values scatter about the glass's.", "atoms_in_the_cell": {"B": 62, "C": 8, "H": 10, "Si": 27}, "structure": {"method": "A learned potential's quench, last relaxed in r²SCAN+rVV10 by our DFT code.", "cubic_cell_side_angstrom": 11.083, "positions_angstrom": {"B": [[6.24, 3.15, 7.92], [6.45, 10.26, 4.11], [7.98, 2.48, 8.1], [2.3, 3.52, 3.72], [4.91, 11.08, 0.05], [7.04, 8.37, 6.35], [5.16, 9.21, 3.2], [1.86, 2.93, 1.09], [3.45, 4.75, 3.04], [4.04, 0.95, 9.67], [7.0, 5.3, 6.02], [6.72, 9.47, 2.4], [4.16, 11.01, 8.3], [8.04, 7.94, 4.67], [0.66, 3.94, 7.0], [7.47, 4.03, 4.93], [3.45, 4.46, 1.34], [4.0, 2.38, 1.59], [6.58, 6.9, 5.32], [5.12, 9.2, 4.76], [2.28, 4.47, 6.92], [7.14, 2.33, 5.24], [3.15, 1.14, 2.67], [3.65, 10.09, 0.64], [6.26, 4.88, 7.57], [8.29, 1.63, 6.4], [6.09, 3.63, 6.09], [5.35, 8.17, 6.07], [2.56, 6.05, 5.94], [7.83, 5.46, 7.61], [4.24, 4.83, 9.66], [5.33, 10.65, 9.47], [7.68, 8.04, 2.63], [7.75, 9.66, 5.3], [0.23, 3.09, 8.55], [3.16, 0.56, 0.02], [2.67, 10.77, 9.03], [4.77, 5.54, 8.01], [8.76, 4.48, 6.13], [3.44, 4.45, 8.14], [5.98, 7.86, 2.4], [4.8, 3.7, 2.3], [3.93, 5.02, 6.46], [6.08, 9.8, 5.98], [0.81, 1.29, 9.24], [2.98, 9.27, 10.37], [5.15, 7.54, 4.13], [4.74, 9.39, 10.61], [3.97, 9.43, 8.96], [6.59, 1.9, 6.85], [4.59, 2.08, 3.21], [8.92, 4.15, 7.98], [9.42, 2.84, 6.91], [6.78, 6.84, 3.61], [7.35, 4.22, 8.75], [2.08, 7.32, 7.05], [8.04, 9.44, 3.62], [3.46, 5.44, 11.01], [3.62, 3.27, 6.76], [8.76, 2.88, 5.23], [6.48, 3.81, 1.44], [4.12, 3.51, 4.13]], "C": [[2.08, 4.11, 2.22], [0.6, 2.52, 9.89], [4.63, 3.87, 5.61], [0.67, 3.24, 0.11], [2.7, 1.63, 1.16], [3.08, 2.14, 3.99], [11.03, 2.56, 7.08], [1.2, 0.17, 8.34]], "H": [[9.02, 10.02, 3.27], [0.56, 4.32, 11.04], [1.31, 4.87, 2.1], [4.66, 6.76, 8.41], [10.86, 2.97, 0.72], [8.22, 1.75, 9.01], [6.48, 10.67, 9.14], [5.51, 7.29, 1.46], [8.51, 7.65, 1.86], [5.48, 8.5, 10.85]], "Si": [[3.25, 1.52, 5.81], [10.74, 5.04, 8.41], [0.91, 8.67, 6.12], [3.91, 7.98, 7.52], [3.35, 6.54, 4.01], [0.98, 6.91, 8.89], [5.21, 0.39, 6.71], [1.04, 1.12, 6.53], [2.33, 7.35, 10.94], [6.15, 4.27, 10.46], [10.14, 8.23, 8.57], [10.93, 0.33, 4.47], [1.14, 9.47, 3.89], [4.5, 2.79, 8.92], [3.37, 10.11, 2.67], [6.28, 1.19, 3.8], [1.38, 4.65, 5.12], [9.87, 7.6, 5.75], [10.46, 5.39, 5.93], [7.6, 2.03, 1.87], [8.2, 7.44, 7.71], [9.18, 10.93, 6.07], [10.91, 10.16, 7.59], [6.55, 0.06, 1.24], [9.37, 1.88, 3.61], [6.99, 4.86, 3.09], [2.0, 7.91, 2.4]]}}, "density": {"method": "It's an input.", "g_per_cm3": 1.87}, "pressure": {"method": "The static pressure at that density, in r²SCAN+rVV10 by our DFT code.", "known_error": "It was within 1.5 GPa of VASP's in 19 films. It depends on the quench, and isn't a prediction of a deposited film's stress.", "gpa": -3.7}, "thermal_conductivity": {"method": "Calculated by the harmonic theory of Allen and Feldman, in r²SCAN+rVV10 without spin, by our plane-wave PAW DFT code. That relaxed the cell's atoms again at its volume, to 0.003 eV/Å, and found its force constants by perturbation theory, at 500 eV and the k-point (¼, ¼, ¼). They were interpolated to 4×4×4 wavevectors. The long-ranged forces of the Born charges are left out in this cell, where the filled and empty levels at that k-point, which may be a defect's, lie within 0.5 eV, and the levels there are smeared by 0.05 eV. A mode's diffusivity sums its couplings to the others by the heat flux, and we gave that sum's delta function a Gaussian's standard deviation of 1.7 meV, which is four spacings of the lower half of the modes. The modes have Bose–Einstein statistics, and the structure is frozen at every temperature. Anharmonicity, the long free paths of sound waves, any electrons' heat and a film's interfaces are left out.", "known_error": "It failed its check, and can read far too low. For 17 films of silicon nitride, silicon and carbon at room temperature, it gave a median 0.7 of the measured value, and 0.4 to 1.0 for eight in ten. It told them apart no better than one constant does. Hydrogenated silicon came out at a third of the measured value, and a bulk diamond-like carbon at under a tenth. Three carbon films read 0.8 to 1.5 at room temperature, and 0.4 to 0.9 at 100 K.", "cautions": ["Some of these results are doubtful; see the notes after them."], "at_300_k_w_per_m_k": 0.659, "along_x_y_and_z_at_300_k_w_per_m_k": [0.597, 0.703, 0.678], "by_temperature_w_per_m_k": {"100 K": 0.311, "150 K": 0.452, "200 K": 0.549, "250 K": 0.614, "300 K": 0.659, "400 K": 0.715, "500 K": 0.746, "600 K": 0.764}, "notes_on_the_results": {"cautions": ["In this cell, halving or doubling the Gaussian changes the value at 100 K by 16%."]}}, "run_times": ["r²SCAN+rVV10 relaxation, perturbation theory and Allen–Feldman sums in our DFT code (107 atoms): 475 s on 16 vCPUs (AMD EPYC)."]}